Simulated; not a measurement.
{"formula": "Cs2RuCl4F2", "space_group": "I4/mmm", "property": "magnetocrystalline anisotropy and orbital moments", "method": {"name": "r²SCAN with spin–orbit coupling", "program": "dft", "known_error": "Our tests hardly cover such a crystal, and so don't give its error."}, "notes": ["These values belong to the calculated collinear order, which may well not be the real one, and another order would have others.", "With 4d and 5d ions we have set three insulators against measurements, whose sizes are uncertain by a factor of two or three. For SrRu₂O₆ and NaOsO₃ r²SCAN gave the measured easy axis, but a smaller size, by up to about five times, or fifteen with canting left out. For (NH₄)₂ReF₆, with rubidium standing in for its ammonium, it gave about twice the size that a powder's susceptibility suggests, and the other sign.", "The finest k-mesh has 108 points, with a smearing of 0.05 eV.", "The anisotropy is for 0 K, and includes the dipolar energy.", "The remaining notes are on the crystal's structure and ground state.", "Without a U, the gap in r²SCAN+rVV10 of a compound with moments on an open d shell can be several times too narrow.", "r²SCAN+rVV10 can choose the wrong magnetic order, or give one to a crystal that really has none."], "caution": "Some of these results are doubtful; see the notes after them.", "structure": {"cell": {"a": 6.977, "c": 10.029}, "sites": [["Cs", "4d", 0, 0.5, 0.25], ["Ru", "2a", 0, 0, 0], ["Cl", "8h", 0.2383, 0.2383, 0], ["F", "4e", 0, 0, 0.1889]], "relaxed_in": "r²SCAN+rVV10", "starting_structure": "a calculated one, made by putting other elements into a structure from the Materials Project or the Crystallography Open Database and relaxing it with the learned potential PET-OMat"}, "values": {"anisotropy_constant_MJ_per_m3": -3.65, "anisotropy_energy_meV_per_magnetic_atom": -5.6, "easy_plane_at_right_angles_to": "c", "direction_is_clear_of_the_known_error": null}, "ground_state": {"method": "r²SCAN+rVV10", "program": "dft", "energy_above_hull_meV_per_atom": 14, "magnetic_order": "antiferromagnetic", "kind_of_order_is_decided_in_this_method": false}, "notes_on_the_results": {"notes": ["In the calculated order, spins are opposed in all of the Ru–Ru pairs at 6.98 Å and in half at 7.03 Å. The real crystal's pattern can be another.", "These values may be far off, even in sign, since it is an insulator whose Ru has 3 of one spin's d orbitals, and 1 of the other's, over 80% full. In a 4d or 5d ion with four d electrons, spin–orbit coupling may really cancel the moment.", "The anisotropy is from self-consistent runs with spin–orbit coupling, since second variation fails for it. In r²SCAN, without the coupling, the spin moments within atomic spheres are Ru ±1.15, F ±0.12 μB. Without spin–orbit coupling, and on a rough k-mesh, the gap is about 0.9 eV. With the coupling, the narrowest in the self-consistent runs is 0.82 eV.", "The spins come out lying in the plane at right angles to c. Along c they cost 5.57 meV per magnetic atom more, so K = −3.65 MJ/m³. The order has less symmetry than the crystal, and this is for the domain whose spins are reversed by the shortest step along [1 −1 1] and kept by that along [111].", "No orbital moments are given, since they come from second variation, which fails for this crystal.", "The remaining notes are on the crystal's structure and ground state.", "The magnetic order is undecided, since the lowest states are too close to rank with confidence.", "The gap depends on the order: in r²SCAN+rVV10 and on the same k-points, another state, with a net moment of 2.0 μB per formula unit, has a gap that is 0.16 eV narrower.", "The ground state leaves out spin–orbit coupling, which is strong on Ru, and can change or remove the moments, and with them the order and any gap."]}, "run_times": {"this_property": ["r²SCAN single point with force-theorem magnetic anisotropy, stopped by an error (18 atoms, 32 k-points, spin-polarised): 53 s on 16 vCPUs (Intel Xeon).", "r²SCAN single point (18 atoms, 32 k-points, spin-polarised): 64 s on 4 vCPUs (Intel Xeon).", "pymatgen, Ewald sums of magnetic dipoles: 1 s on 4 vCPUs (AMD EPYC).", "r²SCAN+SOC single point, 6 runs (18 atoms): from 2.1 min (32 k-points) to 6.5 min (108 k-points) on 16 vCPUs (Intel Xeon), summing to 25 min.", "Together these used 7.0 vCPU-hours."]}}